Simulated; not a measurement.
{"formula": "CsMgCoH6", "space_group": "P312", "property": "relaxed structure and formation energy", "method": {"name": "r²SCAN", "program": "dft", "known_error": "On compounds other than oxides and halides in our tests, it missed measured formation enthalpies by 0.06 eV per atom and volumes by 1.6% on average. Its competing phases and elements may have used any of our builds. Put on one zero, their energies agreed within 0.13 meV per atom in nine of ten, but about one magnetic run in fifty ended in another state."}, "notes": ["A learned potential took the relaxation's first steps, and DFT finished it. No distortion of lower symmetry was looked for, except any that an order of spins or orbitals brings, so the crystal may be unstable against one.", "The hull is built from a list of measured and predicted phases of these elements, in the same method. Most of those were relaxed by a learned potential and then loosely by DFT, which in a few left the potential's cell as it was.", "In our tests the cohesive energies of 22 transition metals missed by 0.4 eV per atom on average, and a compound carries its elements' errors in proportion.", "The formation energy leaves out zero-point energy, which matters with so much hydrogen.", "Our list of phases has no other structure of this formula, so none was compared.", "The gap in r²SCAN is typically 20 to 30% too narrow, by our tests."], "values": {"formation_energy_eV_per_atom": -0.276, "energy_above_hull_meV_per_atom": 0, "cohesive_energy_eV_per_atom": 2.62, "band_gap_eV": 2.59, "gap_is_direct": false, "least_direct_gap_eV": 2.64, "density_g_per_cm3": 3.1, "volume_Å3_per_atom": 13.23, "magnetic_order": "none", "dimensions_of_bonding": 3, "is_polar": false, "nearest_neighbours_Å": {"Co–H": 1.53, "Mg–H": 1.98, "Cs–H": 2.85}, "neighbours": {"Cs": "6 H at 2.85 Å", "Mg": "6 H at 1.98 Å", "Co": "6 H at 1.53 Å [CoH₆ octahedron, angles 87 to 93°]", "H": "1 Co at 1.53 Å, 1 Mg at 1.98 Å and 1 Cs at 2.85 Å"}, "shortest_distances_of_other_pairs_Å": {"Mg–Co": 2.68}, "lowest_mixture_of_other_formulas": [{"formula": "Mg3Co2H12", "space_group": "P-4m2", "share_of_atoms": 0.63, "formation_energy_eV_per_atom": -0.256, "structure_is_from": "our own calculations"}, {"formula": "Cs3CoH6", "space_group": "Fm-3m", "share_of_atoms": 0.37, "formation_energy_eV_per_atom": -0.269, "structure_is_from": "Alexandria"}], "energy_above_that_mixture_meV_per_atom": -15}, "structure": {"cell": {"a": 4.643, "c": 6.378}, "sites": [["Cs", "1a", 0, 0, 0], ["Mg", "1d", "1/3", "2/3", 0.5], ["Co", "1f", "2/3", "1/3", 0.5], ["H", "6l", 0.405, 0.0722, 0.6466]], "relaxed_in": "r²SCAN", "before_relaxation": {"source": "a calculated one from the Alexandria database", "space_group": "P312", "cell": {"a": 4.646, "c": 6.324}, "sites": [["Cs", "1a", 0, 0, 0], ["Mg", "1d", "1/3", "2/3", 0.5], ["Co", "1f", "2/3", "1/3", 0.5], ["H", "6l", 0.4055, 0.0739, 0.651]]}}, "notes_on_the_results": {"notes": ["Through its 6 H, Mg shares edges with 3 Co. Through its 6 H, Co shares edges with 3 Mg. That count leaves out Cs.", "The formation energy is relative to bcc Cs, hcp Mg, ferromagnetic fcc Co (lower in r²SCAN than its usual form) and H₂ molecules.", "The relaxed crystal is itself among the listed phases, one from Alexandria.", "No moments survive from a start with parallel spins.", "The band gap is indirect, from a point near k = (0.67, −0.33, 0.19) to L. The least direct gap lies at a point near k = (0.67, −0.33, 0.1). Here k is in the reciprocal axes of the conventional cell."]}, "run_times": {"relaxation_and_ground_state": ["The learned potential PET-OMat, first guess at the structure, which DFT may not use (9 atoms): 13 s on 4 vCPUs (AMD EPYC).", "r²SCAN single point, 2 runs (9 atoms): 17 s (81 k-points, spin-polarised) and 19 s (384 k-points) on 4 vCPUs (Intel Xeon).", "r²SCAN relaxation (9 atoms, 81 k-points, 6 steps): 20 s on 4 vCPUs (Intel Xeon).", "r²SCAN single point with band energies, 2 runs (9 atoms, 81 k-points): 13 s (bands at 88 k-points) and 17 s (bands at 46 k-points) on 4 vCPUs (Intel Xeon).", "Together these used 6.6 vCPU-minutes."]}}